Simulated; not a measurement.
{"formula": "Rb2NaYBr6", "space_group": "P2_1/c", "property": "orbital make-up of the electronic states", "method": {"name": "r²SCAN+rVV10, with Löwdin's projections of the states", "program": "our DFT code", "known_error": "In our tests on 61 crystals, our DFT code and VASP agreed within 0.05 eV on a centre and 1 point on a share nine times in ten, but another choice of orbitals often changes a share by 10 to 60% of itself, and typically moves a centre by 0.1 eV, or by 0.3 for an early metal's d and 0.7 for a metal's p."}, "notes": ["Our DFT code projects the states on free atoms' orbitals, made orthogonal by Löwdin's method, and our own script averages over energy, so counts and shares are approximate.", "A shell's centre is the mean energy of the middle 80% of its filled states, over all its element's atoms, and its marks are the means around their 10% and 90% points. Its count includes its share of the bonds, so a formally empty shell has one too.", "Energies are from the valence-band top, and states are counted down to −17 eV. A shell may have gaps between its marks, so its centre is a mean and needn't be a level. Weight in a distant band can pull a mark far out, and the centre too.", "The shares of the highest filled and the lowest empty state are means over any states that are degenerate with them. Those within 0.3 eV can differ, since a flatter band nearby can outweigh that state.", "The rest of the states lies in shells that aren't named, such as most elements' outer s, or in no orbital, as between the atoms. Most metals' empty p shells aren't projected on, so their neighbours' counts and shares take in part of that weight.", "The d shell of Y is wide enough to take in part of the neighbours' states, so its weight in the filled states can be too high.", "These states are calculated without spin–orbit coupling, which would split Br 4p and Rb 4p.", "The remaining notes are on the crystal's structure and ground state.", "The gap of a halide in r²SCAN+rVV10 is typically 25 to 35% too narrow, by our tests."], "caution": "The crystal's structure or ground state is in some doubt; see the notes after the results.", "values": {"filled_shells": {"Rb 4p": {"electrons_per_atom": 6.0, "centre_eV": -8.79, "lower_mark_eV": -8.8, "upper_mark_eV": -8.8}, "Y 4d": {"electrons_per_atom": 1.7, "centre_eV": null, "lower_mark_eV": null, "upper_mark_eV": -1.0}, "Br 4p": {"electrons_per_atom": 5.6, "centre_eV": -0.9, "lower_mark_eV": -1.9, "upper_mark_eV": -0.1}}, "shares_within_0.3_eV_of_the_valence_band_top_percent": {"Br 4p": 99, "the rest": 1}, "shares_within_0.3_eV_of_the_conduction_band_bottom_percent": {"Y 4d": 81, "Br 4p": 10, "the rest": 8}, "shares_of_the_highest_filled_state_percent": {"Br 4p": 99, "the rest": 1}, "shares_of_the_lowest_empty_state_percent": {"Y 4d": 81, "Br 4p": 9, "the rest": 10}}, "structure": {"cell": {"a": 7.619, "b": 7.984, "c": 13.381, "beta": 124.28}, "sites": [["Rb", "4e", 0.2274, 0.0689, 0.75], ["Na", "2a", 0, 0, 0], ["Y", "2d", 0.5, 0, 0.5], ["Br", "4e", 0.1608, 0.1929, 0.4599], ["Br", "4e", 0.2719, 0.7062, 0.462], ["Br", "4e", 0.3331, 0.0104, 0.2543]], "relaxed_in": "r²SCAN+rVV10", "starting_structure": "a calculated one from the Open Quantum Materials Database"}, "ground_state": {"method": "r²SCAN+rVV10", "program": "our DFT code", "energy_above_hull_meV_per_atom": 0, "magnetic_order": "none"}, "notes_on_the_results": {"notes": ["Part of Y 4d lies far down, among the s bands, which pull its lower mark down to −12.8 eV, and can pull its centre too, which comes out at −2.56 eV, so neither is given as a value.", "The highest energy at which Rb 4p holds most of the states is −8.70 eV, and the next band begins 6.05 eV above that.", "The remaining notes are on the crystal's structure and ground state.", "Learned potentials relaxed some other structures of this formula and put them higher, and DFT didn't calculate them, so one may still be lower."]}, "run_times": {"this_property": ["Our DFT code, r²SCAN+rVV10 single point with density of states (20 atoms, 48 k-points, 280-point k-mesh for the density of states): 75 s on 16 vCPUs (Intel Xeon)."]}}